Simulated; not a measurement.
{"molecule": "TaCl4(NHMe)", "what": "The cross section and rate for the ionisation of tetrachloro(methylamido)tantalum by electrons, with its polarisability, in the gas", "formula": "CH4Cl4NTa", "ligands": {"NHMe": "methylamido"}, "about": "Each species is calculated as one molecule in vacuum, in its lowest form found. Molecules are chosen to fill series, and some have never been made.", "series": ["The ions of TaCl4X, in the gas"], "method": {"structure": "The lowest form found of the neutral, a singlet, from starts that the learned potential OrbMol-v2 proposed. It was relaxed in ωB97X-D3(BJ), in PySCF.", "cross_section": "The binary-encounter-Bethe (BEB) model of Kim and Rudd (Phys. Rev. A 50, 3954), a formula with no fitted constant, on the binding and kinetic energies of Hartree–Fock orbitals from PySCF 2.15.1. Those are in def2-TZVP. The level with the largest share (97%) of the orbital that ωB97X-D3(BJ)'s ion lacks is moved to ωB97M-V's vertical ionisation energy, as is any that lies above that, and the others keep Hartree–Fock's energies, which are often too deep. The rates depend strongly on those levels, so they're rougher than the peak. It's the total over all the ions that a collision gives, but leaves out excitation followed by autoionisation. Orbitals of like energies are listed together. Atoms beyond Ne have that basis uncontracted, and SBKJC core potentials, after Huo and Kim (Chem. Phys. Lett. 319, 576). Ionisation from those cores is left out.", "on_G₀W₀'s_levels": "The same sum, on ωB97X-D3(BJ)'s orbitals in that basis, with their binding energies from PySCF's G₀W₀ (density-fitted, by analytic continuation), and with no level moved. Each estimates a band of the photoelectron spectrum, without spin–orbit coupling, though beyond about 20 eV a real band often breaks up into satellites. Levels that DFT puts deeper than 40 eV only keep DFT's energies, and are marked so. A level's make-up is Löwdin's, in the free atoms' orbitals.", "dipole_and_polarisability": "ωB97M-V without its VV10 term, in PySCF, with all electrons in x2c-TZVPPall and diffuse functions. The polarisability is the electronic part alone, from the dipole in small static fields."}, "checks_against_measurements": ["On 1 measured peak cross section of a transition metal's compound, BEB on Hartree–Fock's levels is off by 0.30 Å² (2.0%), but that is too few to judge. BEB on G₀W₀'s levels is off by 9.7%.", "The rates, and the cross sections away from the peak, aren't checked.", "On 23 measured first photoelectron bands of transition metals' compounds (mostly closed shells), G₀W₀ is off by a mean of 0.25 eV (2.6%) and at most 0.7 eV, which passes the limit of 5% that was set beforehand. Their deeper levels aren't checked.", "On 16 measured polarisabilities (of hydrides, halides, three metallocenes and OsO4), ωB97M-V is off by a mean of 0.31 Å³ (3.6%), which passes the limit of 6% that was set beforehand, as do its trends. It had no case like this one, so this counts as unchecked."], "vertical_ionisation_energy_eV": {"ωB97M-V": 10.08, "PBE0-D3(BJ)": 9.83, "r²SCAN-D4": 9.65, "B2GP-PLYP-D3(BJ)": 10.07, "CCSD(T)": 10.18}, "Hartree–Fock_orbitals_[binding_eV,kinetic_eV,electrons]": [[11.4, 37.2, 2, "moved to the ionisation energy"], [12.0, 25.6, 2], [12.3, 25.5, 2], [12.6, 24.5, 4], [13.2, 26.3, 2], [13.6, 23.9, 4], [14.3, 22.7, 2], [14.8, 21.2, 2], [14.9, 26.5, 2], [14.9, 32.0, 2], [15.4, 27.3, 2], [15.9, 24.1, 2], [17.1, 27.5, 2], [17.1, 38.5, 2], [19.0, 33.3, 2], [25.4, 39.2, 2], [29.5, 16.0, 6], [30.1, 15.0, 2], [32.7, 48.6, 2], [53.2, 46.6, 6], [92.3, 36.2, 2], [307.0, 435.9, 2], [424.5, 601.9, 2]], "BEB_cross_section_Å²": {"12 eV": 0.232, "15 eV": 1.95, "20 eV": 6.81, "30 eV": 13.5, "50 eV": 19.1, "70 eV": 20.3, "100 eV": 19.8, "200 eV": 15.6, "500 eV": 9.12, "1000 eV": 5.51}, "its_peak": {"eV": 74, "Å²": 20.4}, "BEB_rate_coefficient_for_Maxwellian_electrons_m³_per_s": {"kT = 2 eV": {"value": 2.9e-16, "with_the_methods'_highest_and_lowest_ionisation_energies": [2.9e-16, 3.2e-16]}, "kT = 3 eV": {"value": 3e-15, "with_the_methods'_highest_and_lowest_ionisation_energies": [3e-15, 3.2e-15]}, "kT = 5 eV": {"value": 2.3e-14, "with_the_methods'_highest_and_lowest_ionisation_energies": [2.3e-14, 2.4e-14]}, "kT = 10 eV": {"value": 1.3e-13, "with_the_methods'_highest_and_lowest_ionisation_energies": [1.3e-13, 1.3e-13]}}, "on_G₀W₀'s_levels": {"G₀W₀_levels_[binding_eV,kinetic_eV,electrons,make-up]": [[10.4, 38.2, 2, "55% N 2p, 26% Cl 3p"], [11.1, 25.9, 2, "99% Cl 3p"], [11.3, 25.8, 2, "99% Cl 3p"], [11.6, 24.9, 4, "96% Cl 3p"], [12.2, 27.0, 2, "88% Cl 3p"], [12.5, 24.8, 4, "81% Cl 3p"], [13.1, 22.9, 2, "86% Cl 3p"], [13.5, 21.8, 2, "74% Cl 3p, 24% Ta 5d"], [13.5, 26.9, 2, "71% Cl 3p"], [13.7, 32.1, 2, "24% Cl 3p, 22% H 1s"], [14.0, 27.3, 2, "65% Cl 3p"], [14.4, 24.6, 2, "75% Cl 3p"], [15.6, 38.7, 2, "41% N 2p, 30% C 2p"], [15.8, 28.1, 2, "49% C 2p, 25% H 1s"], [17.2, 33.8, 2, "42% N 2p, 24% C 2p"], [22.5, 40.4, 2, "33% H 1s, 32% C 2s"], [24.6, 16.1, 6, "92% Cl 3s"], [25.2, 15.2, 2, "81% Cl 3s"], [27.9, 49.1, 2, "50% N 2s"], [47.9, 46.5, 6, "97% Ta 5p", "DFT's"], [82.4, 36.6, 2, "97% Ta 5s", "DFT's"], [280.9, 435.5, 2, "99% C 1s", "DFT's"], [393.3, 601.4, 2, "100% N 1s", "DFT's"]], "BEB_cross_section_Å²": {"12 eV": 0.419, "15 eV": 3.29, "20 eV": 9.07, "30 eV": 16.7, "50 eV": 22.6, "70 eV": 23.6, "100 eV": 22.7, "200 eV": 17.6, "500 eV": 10.2, "1000 eV": 6.13}, "its_peak": {"eV": 70, "Å²": 23.6}, "BEB_rate_coefficient_for_Maxwellian_electrons_m³_per_s": {"kT = 2 eV": 4.4e-16, "kT = 3 eV": 4.3e-15, "kT = 5 eV": 3.1e-14, "kT = 10 eV": 1.7e-13}, "agreement": "Its first level, at 10.43 eV, is 3% above ωB97M-V's vertical ionisation energy without its spin–orbit shift. Its peak is 16% above that on Hartree–Fock's levels, and its rate at kT = 3 eV is 44% above theirs."}, "in_ωB97M-V": {"dipole_moment_D": 3.21, "mean_polarisability_Å³": 18.4}, "atoms_in_ωB97X-D3(BJ)_Å": "Ta 0.000 0.000 0.000; Cl -1.650 -1.625 -0.292; Cl 0.386 -0.736 2.140; Cl -1.493 1.648 -0.572; Cl 1.696 1.566 0.201; C 2.259 -0.655 -2.119; N 0.986 -0.853 -1.429; H 2.895 -1.535 -1.994; H 2.086 -0.493 -3.186; H 2.774 0.210 -1.712; H 0.494 -1.656 -1.803", "run_times": ["ωB97X-D3(BJ) relaxations of a neutral species, with its vibrations, and its single points in four functionals and with spin–orbit coupling, and its ions at that structure, its Hartree–Fock orbitals and its dipole in small fields, in PySCF (11 atoms): 1,812 s on 8 vCPUs (AMD EPYC).", "ωB97X-D3(BJ) single points of a neutral and its cation, with the neutral's Hartree–Fock orbitals and G0W0 levels, in PySCF (11 atoms): 210 s on 8 vCPUs (AMD EPYC)."]}